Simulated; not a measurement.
{"material": "amorphous Sb₁₈Ga₈Te₇₄", "family": "selector and phase-change alloys", "design": {"base": "Te", "second": "Sb", "second_percent": 18, "third": "Ga", "third_percent": 8, "fourth": null, "fourth_percent": 0}, "nominal_atomic_percent": {"Ga": 8.0, "Sb": 18.0, "Te": 74.0}, "method": "One cell of this glass, which learned potentials quenched from the melt and DFT then relaxed. One cell's values scatter about the glass's. The melts were cooled under a load, which was chosen to bring six trial glasses near their measured densities. So fast a quench leaves more disorder than a real glass has, and the composition may really crystallise or unmix. VASP then calculated the cells in r²SCAN+rVV10 at one k-point, without spin. A cell counts as relaxed if no force is over 0.15 eV/Å. A learned potential proposes how the ions follow a strain or a field, and directions in which it slides are pinned. That can leave one cell's modulus a fifth too high. The moduli are Voigt's averages, an upper bound. Neighbours are counted within 0.4 Å of the sum of their covalent radii but not across four-membered rings, and their means are over the atoms. The mean bond length averages each kind of bond's median. The formation energy is from the elements' crystals and molecules, whose runs had their own cutoff and k-meshes, with no correction. The electrons' responses are plain r²SCAN's. The spectrum is of independent electrons on a finer mesh, with the empty bands raised by HSE06's shift. Tauc's line is fitted where α is 100,000 to 400,000 per cm. The index is at 1550 nm, from that spectrum alone. The index leaves out the defects' absorption, below the Tauc gap or under 0.25 eV in r²SCAN. A nearly gapless cell's index can be a fifth from the others'.", "check_against_measurements": {"summary": "Against measurements on chalcogenide films and glasses, this method's mean error, and its root-mean-square error in a change, were: density 3% low and 4% (32 cases, and 1 with no value); Young's modulus 14% low and 20% (32 cases); index 7% high and 11% (18 cases); dielectric constant κ 4% high and 24% (8 cases, and 2 with no value); Tauc gap 22% low and 29% (27 cases). Over amorphous materials of all sorts, they were 1% high and 2% for 50 bond lengths, and 1% high and 13% for 53 coordination numbers. Between like materials the Tauc gap did no better than predicting no change. There were too few cases to judge dielectric constant κ. No formation energy or thermal conductivity was compared.", "properties": {"density": {"bar": "met", "least_change_taken_as_resolved": "10%"}, "Young's modulus": {"bar": "missed, with an error in a change of 20%, against a bar of 13% and 44% for predicting no change", "least_change_taken_as_resolved": "22%"}, "refractive index": {"bar": "missed, with an error in a change of 11%, against a bar of 3.5% and 22% for predicting no change", "least_change_taken_as_resolved": "13%"}, "mean bond length": {"bar": "missed, with an error in a change of 2.7% among films, against a bar of 2% and 22% for predicting no change", "least_change_taken_as_resolved": "4%"}, "mean coordination number": {"bar": "missed, with an error in a change of 13% (15% among films), against a bar of 10% and 69% for predicting no change", "least_change_taken_as_resolved": "17%"}}, "failed": {"Tauc gap, between like materials": "an error in a change of 29%, against a bar of 9% and 24% for predicting no change"}}, "atoms_in_the_cell": {"Ga": 8, "Sb": 18, "Te": 74}, "density_g_per_cm3": 5.813, "youngs_modulus_gpa": 22.0, "mean_coordination": 2.74, "mean_bond_length_angstrom": 2.839, "formation_energy_ev_per_atom": -0.028, "refractive_index": 4.996, "tauc_gap_ev": 0.544, "bulk_modulus_gpa": 18.162, "shear_modulus_gpa": 8.474, "electronic_dielectric_constant": 20.91, "hse06_gap_between_levels_at_gamma_ev": 0.636, "failures": [], "structure_from_the_learned_potential": {"cubic_cell_side_angstrom": 15.019, "positions_angstrom": {"Ga": [[12.098, 8.39, 9.988], [12.628, 13.161, 6.119], [13.889, 9.762, 12.417], [7.261, 7.715, 13.231], [6.884, 12.183, 3.909], [10.294, 4.459, 14.428], [3.124, 2.1, 14.795], [8.16, 11.114, 11.782]], "Sb": [[2.341, 14.811, 2.546], [13.236, 12.824, 2.159], [2.638, 5.999, 7.87], [6.025, 2.21, 7.245], [3.885, 2.629, 10.976], [13.68, 12.584, 9.903], [5.759, 11.121, 7.86], [8.335, 3.339, 11.424], [9.637, 14.908, 2.948], [14.548, 6.706, 3.809], [2.451, 9.182, 5.709], [5.983, 6.513, 6.054], [14.708, 0.635, 14.484], [7.287, 6.582, 1.796], [14.665, 1.19, 10.733], [6.958, 14.56, 10.684], [1.916, 9.904, 10.115], [6.203, 2.725, 3.298]], "Te": [[4.108, 13.052, 6.347], [13.013, 14.381, 12.252], [9.286, 13.412, 11.773], [11.854, 11.666, 15.011], [12.15, 5.507, 4.691], [3.884, 2.012, 5.183], [0.731, 6.898, 14.809], [1.51, 11.775, 6.791], [2.524, 0.678, 12.627], [1.111, 13.33, 0.423], [4.076, 12.064, 10.17], [12.999, 1.672, 8.427], [1.181, 2.297, 1.609], [0.667, 11.664, 12.03], [6.361, 7.509, 10.799], [11.692, 10.667, 11.214], [7.763, 4.586, 4.782], [10.878, 1.625, 5.194], [9.147, 9.451, 13.536], [4.253, 12.091, 3.492], [10.292, 2.161, 13.089], [4.779, 0.527, 1.231], [10.458, 3.875, 1.949], [12.366, 0.31, 1.161], [5.573, 4.588, 8.63], [4.252, 0.702, 8.912], [7.913, 11.217, 1.683], [7.829, 5.278, 14.121], [13.394, 9.358, 14.929], [3.6, 6.309, 11.423], [7.707, 10.132, 5.465], [11.368, 8.525, 7.474], [8.516, 13.549, 0.513], [4.135, 8.463, 8.108], [13.217, 9.214, 3.676], [11.66, 4.079, 9.744], [13.376, 1.795, 4.099], [7.983, 9.628, 9.582], [2.135, 8.176, 1.875], [14.514, 7.792, 10.756], [8.347, 2.168, 1.296], [4.196, 4.436, 14.401], [4.808, 11.211, 0.7], [14.694, 14.497, 5.036], [0.817, 10.277, 3.191], [7.407, 14.644, 4.588], [6.336, 1.731, 12.641], [4.532, 4.727, 2.11], [9.97, 4.284, 7.473], [3.402, 5.869, 5.117], [11.047, 12.414, 4.118], [7.59, 13.311, 7.933], [1.014, 4.525, 12.517], [13.632, 10.961, 7.252], [13.389, 3.439, 12.669], [11.537, 14.228, 8.323], [9.864, 7.958, 1.515], [9.695, 11.44, 7.734], [1.222, 3.696, 9.736], [0.373, 7.689, 6.888], [5.526, 11.066, 12.338], [10.483, 6.536, 11.107], [9.116, 6.854, 8.051], [14.935, 3.819, 5.713], [5.943, 8.517, 3.856], [5.456, 7.953, 0.101], [8.504, 1.455, 9.276], [2.731, 8.65, 12.542], [0.952, 14.275, 9.071], [10.403, 7.698, 4.197], [13.898, 5.403, 1.308], [5.204, 13.447, 14.171], [12.108, 6.122, 13.446], [1.685, 2.118, 7.013]]}}, "structure_relaxed_by_dft": {"cubic_cell_side_angstrom": 15.158, "positions_angstrom": {"Ga": [[12.305, 8.46, 10.101], [12.785, 13.322, 6.161], [14.074, 9.846, 12.507], [7.422, 7.751, 13.436], [6.833, 12.315, 3.916], [10.373, 4.491, 14.655], [3.132, 2.043, 14.936], [8.317, 11.187, 11.879]], "Sb": [[2.297, 14.969, 2.615], [13.389, 12.896, 2.124], [2.475, 6.146, 7.7], [6.003, 2.188, 7.268], [3.994, 2.636, 11.094], [13.884, 12.706, 10.014], [5.645, 11.34, 7.904], [8.452, 3.276, 11.552], [9.74, 14.97, 2.923], [14.63, 6.794, 3.774], [2.427, 9.469, 5.633], [5.982, 6.515, 6.118], [14.783, 0.596, 14.644], [7.353, 6.667, 1.831], [14.847, 1.162, 10.848], [7.069, 14.621, 10.746], [1.95, 10.094, 10.216], [6.267, 2.744, 3.3]], "Te": [[4.13, 13.398, 6.389], [13.183, 14.496, 12.341], [9.437, 13.496, 11.792], [11.958, 11.624, 0.055], [12.257, 5.609, 4.755], [3.851, 2.018, 5.2], [0.854, 7.005, 14.979], [1.479, 12.02, 6.76], [2.592, 0.665, 12.741], [1.091, 13.467, 0.456], [4.147, 12.242, 10.405], [13.062, 1.677, 8.547], [1.162, 2.283, 1.582], [0.718, 11.764, 12.224], [6.613, 7.383, 10.965], [11.879, 10.747, 11.299], [7.761, 4.633, 4.852], [10.951, 1.499, 5.256], [9.305, 9.495, 13.615], [4.19, 12.307, 3.58], [10.405, 2.175, 13.326], [4.765, 0.477, 1.26], [10.523, 3.885, 2.052], [12.466, 0.264, 1.163], [5.467, 4.597, 8.57], [4.258, 0.718, 9.0], [7.753, 11.285, 1.672], [7.909, 5.293, 14.301], [13.604, 9.385, 15.009], [3.984, 6.568, 11.457], [7.614, 10.263, 5.465], [11.473, 8.654, 7.602], [8.554, 13.548, 0.489], [4.001, 8.539, 8.118], [13.262, 9.276, 3.652], [11.747, 4.129, 9.898], [13.453, 1.812, 4.186], [8.022, 9.823, 9.576], [2.215, 8.299, 1.827], [14.752, 7.892, 10.791], [8.427, 2.176, 1.333], [4.189, 4.362, 14.534], [4.65, 11.411, 0.764], [14.862, 14.692, 5.14], [0.757, 10.365, 3.116], [7.526, 14.739, 4.596], [6.478, 1.665, 12.768], [4.552, 4.709, 2.086], [10.06, 4.376, 7.605], [3.448, 5.899, 5.041], [11.209, 12.54, 4.15], [7.628, 13.388, 7.988], [0.932, 4.414, 12.72], [13.788, 11.116, 7.27], [13.454, 3.425, 12.895], [11.748, 14.341, 8.446], [9.893, 8.113, 1.612], [9.738, 11.418, 7.936], [1.346, 3.852, 10.016], [0.332, 7.884, 6.711], [5.696, 11.158, 12.473], [10.685, 6.591, 11.217], [9.23, 6.947, 8.19], [15.008, 3.835, 5.876], [5.955, 8.616, 3.888], [5.592, 8.097, 0.113], [8.539, 1.442, 9.336], [2.838, 8.787, 12.575], [1.039, 14.421, 9.235], [10.551, 7.825, 4.254], [14.07, 5.445, 1.216], [5.224, 13.546, 14.304], [12.3, 6.077, 13.644], [1.711, 2.184, 7.056]]}}, "run_times": ["melt and quench on a learned NEP in LAMMPS, and an anneal on PET-MAD-S 1.6, 6 runs (100 atoms): 791 to 1,345 s each on 4 vCPUs (AMD EPYC).", "r²SCAN+rVV10 relaxation in VASP, 6 runs (100 atoms): 1,135 to 2,345 s each on 16 vCPUs (AMD EPYC, Intel Xeon).", "r²SCAN response to a field in VASP, with no result, 2 runs: 117 to 163 s each on 16 vCPUs (AMD EPYC).", "r²SCAN+rVV10 elastic constants in VASP, 6 runs (100 atoms): 860 to 2,281 s each on 16 vCPUs (AMD EPYC, Intel Xeon).", "HSE06 levels in VASP, 4 runs (100 atoms): 221 to 325 s each on 16 vCPUs (AMD EPYC, Intel Xeon).", "r²SCAN optical spectrum in VASP, 4 runs (100 atoms): 373 to 662 s each on 16 vCPUs (AMD EPYC, Intel Xeon).", "r²SCAN response to a field in VASP, 2 runs (100 atoms): 7,244 to 9,372 s each on 16 vCPUs (AMD EPYC).", "r²SCAN+rVV10 force constants in VASP (100 atoms): 733 s on 16 vCPUs (AMD EPYC)."]}